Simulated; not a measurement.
{"formula": "CaPd2In", "space_group": "P6_3/mmc", "property": "Bader charges", "method": {"name": "r²SCAN, with Bader's analysis of the density", "program": "our DFT code", "known_error": "In our tests on over 100 crystals, our DFT code's and VASP's mean charges of an element differed by 0.01 e in the median, and by about 0.3 e at most, in perchlorates, where our DFT code's match a calculation with all the electrons."}, "notes": ["A Bader charge is not an oxidation state: in a salt it's usually smaller, and in an alloy it also counts how the atoms share the space.", "Our own script averages the atoms' charges, and gives any maximum of the density on a bond between two like atoms of a non-metal or metalloid to those atoms.", "Electrons between the atoms, as in an electride, count as an atom's unless the density has a maximum there."], "caution": "The crystal's structure or ground state is in some doubt; see the notes after the results.", "structure": {"cell": {"a": 4.581, "c": 9.104}, "sites": [["Ca", "2c", "1/3", "2/3", 0.25], ["Pd", "4f", "1/3", "2/3", 0.5773], ["In", "2a", 0, 0, 0]], "relaxed_in": "r²SCAN", "starting_structure": "a calculated one from the Open Quantum Materials Database"}, "values": {"mean_charges_e": {"Ca": 1.4, "Pd": -0.86, "In": 0.33}, "mean_basin_volumes_Å3": {"Ca": 13.6, "Pd": 23.6, "In": 22.0}}, "ground_state": {"method": "r²SCAN", "program": "our DFT code", "energy_above_hull_meV_per_atom": 10, "magnetic_order": "none"}, "notes_on_the_results": {"notes": ["The remaining notes are on the crystal's structure and ground state.", "Learned potentials relaxed some other structures of this formula and put them higher, and DFT didn't calculate them, so one may still be lower."]}, "run_times": {"this_property": ["Our DFT code, r²SCAN single point with Bader charges (8 atoms, 726 k-points): 20 s on 4 vCPUs (AMD EPYC)."]}}